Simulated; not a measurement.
{"formula": "La3BiSe6", "space_group": "Cmc2_1", "property": "relaxed structure and formation energy", "method": {"name": "r²SCAN+rVV10", "program": "dft"}, "notes": ["A learned potential took the relaxation's first steps, and DFT finished it. No distortion of lower symmetry was looked for, except any that an order of spins or orbitals brings, so the crystal may be unstable against one.", "The values with spin–orbit coupling rest on a further run, with no atom moved. All the others leave it out. In our tests on four compounds of Pb, formation energies lay 0.12 eV per atom below measured enthalpies on average without the coupling, and 0.03 below with it.", "The hull is built from a list of measured and predicted phases of these elements, in the same method. Most of those were relaxed by a learned potential and then loosely by DFT, which in a few left the potential's cell as it was.", "Without spin–orbit coupling, which lowers free atoms of Tl, Pb, Bi and Po, the cohesive energy is too high.", "A label such as La1 counts that element's sites, in the structure's order.", "The formation energy is relative to double hcp La, rhombohedral Bi and trigonal Se.", "Our list of phases has no other structure of this formula, so none was compared.", "Without spin–orbit coupling, the gap in r²SCAN+rVV10 of a compound of Pb, Bi or Po can be far wider than the real one, as it is in PbTe and Bi₂Te₃.", "With spin–orbit coupling a gap in r²SCAN+rVV10 is usually too narrow, so it needn't be nearer the real one than the gap without."], "caution": "Some of these results are doubtful; see the notes after them.", "structure": {"cell": {"a": 11.533, "b": 14.451, "c": 7.329}, "sites": [["La", "4a", 0, 0.0972, 0], ["La", "8b", 0.185, 0.3992, 0.0965], ["Bi", "4a", 0, 0.324, 0.6147], ["Se", "4a", 0, 0.2675, 0.2442], ["Se", "4a", 0, 0.4919, 0.855], ["Se", "8b", 0.1645, 0.0303, 0.2957], ["Se", "8b", 0.1686, 0.2369, 0.8104]], "relaxed_in": "r²SCAN+rVV10", "before_relaxation": {"source": "a calculated one from the Alexandria database", "space_group": "Cmc2_1", "cell": {"a": 11.586, "b": 14.58, "c": 7.391}, "sites": [["La", "4a", 0, 0.098, 0], ["La", "8b", 0.1856, 0.3995, 0.0916], ["Bi", "4a", 0, 0.3243, 0.6138], ["Se", "4a", 0, 0.2697, 0.2387], ["Se", "4a", 0, 0.4915, 0.8513], ["Se", "8b", 0.1636, 0.028, 0.2941], ["Se", "8b", 0.1695, 0.2368, 0.8092]]}}, "values": {"formation_energy_eV_per_atom": -1.819, "energy_above_hull_meV_per_atom": 58, "cohesive_energy_eV_per_atom": 4.96, "band_gap_eV": 1.61, "gap_is_direct": false, "least_direct_gap_eV": 1.65, "density_g_per_cm3": 5.98, "volume_Å3_per_atom": 30.54, "magnetic_order": "none", "formation_energy_with_spin_orbit_eV_per_atom": -1.795, "band_gap_with_spin_orbit_eV": 1.34, "least_direct_gap_with_spin_orbit_eV": 1.36, "dimensions_of_bonding": 3, "is_polar": true, "nearest_neighbours_Å": {"Bi–Se": 2.72, "La–Se": 2.95}, "neighbours": {"La1 and La2": "7 Se at 2.95 to 3.26 Å", "Bi": "5 Se at 2.72 to 3.27 Å", "Se1 and Se4": "1 Bi at 2.72 to 2.84 Å and 3 La at 3.03 to 3.15 Å", "Se2": "2 Bi at 3.00 and 3.27 Å and 4 La (2 at 3.08 and 2 at 3.26 Å)", "Se3": "4 La (1 at 2.95, 1 at 2.99 and 2 at 3.04 Å)"}, "lowest_mixture_of_other_formulas": [{"formula": "La2Se3", "space_group": "Pnma", "share_of_atoms": 0.75, "formation_energy_eV_per_atom": -2.356, "structure_is_by_analogy": true}, {"formula": "Bi2Se3", "space_group": "R-3m", "share_of_atoms": 0.25, "formation_energy_eV_per_atom": -0.439, "structure_is_from": "the Materials Project"}], "energy_above_that_mixture_meV_per_atom": 58}, "notes_on_the_results": {"notes": ["Through its 7 Se, La1 shares edges with 8 La and 1 Bi, and corners with 2 La and 1 Bi. Through its 7 Se, La2 shares a face with 1 La, edges with 5 La and 3 Bi, and corners with 5 La and 1 Bi. Through its 5 Se, Bi shares edges with 7 La, and corners with 3 La and 2 Bi (Bi–Se–Bi 180°).", "The relaxed crystal is itself among the listed phases, one from Alexandria.", "No moments survive from a start with parallel spins.", "The band gap is indirect, from a point near k = (0, 0.67, 0) to a point near k = (0, 0, 0.25). The least direct gap lies at the zone-boundary point k = (0, 1, 0). Here k is in the reciprocal axes of the conventional cell.", "Its band edges weren't searched for again with spin–orbit coupling, so its gap with that may be too wide."], "on_the_method": {"known_error": "On compounds with a large volume per atom in our tests, it missed measured formation enthalpies by 0.06 eV per atom and volumes by 1.7% on average. Its competing phases and elements may have used any of our builds. Put on one zero, their energies agreed within 0.13 meV per atom in nine of ten, but about one magnetic run in fifty ended in another state."}}, "run_times": {"relaxation_and_ground_state": ["The learned potential PET-MAD, first guess at the structure, which DFT may not use (20 atoms): 16 s on 4 vCPUs (Intel Xeon).", "r²SCAN+rVV10 single point, 3 runs (20 atoms): from 17 s (16 k-points) to 46 s (75 k-points) on 4 vCPUs (AMD EPYC), summing to 90 s.", "r²SCAN+rVV10 relaxation (20 atoms, 16 k-points, 6 steps): 12 s on 16 vCPUs (AMD EPYC).", "r²SCAN+rVV10 single point with band energies, 2 runs (20 atoms, 16 k-points): 53 s (bands at 25 k-points) and 1.7 min (bands at 48 k-points) on 4 vCPUs.", "r²SCAN+rVV10+SOC single point with band energies (20 atoms, 16 k-points, bands at 11 k-points): 4 s on one H100 GPU.", "Together these used 21 vCPU-minutes and 4 s of an H100."]}}